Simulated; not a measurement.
{"formula": "La2Mn2Si2C", "space_group": "C2/m", "property": "Bader charges", "method": {"name": "r²SCAN, with Bader's analysis of the density", "program": "our DFT code", "known_error": "In our tests on over 100 crystals, our DFT code's and VASP's mean charges of an element differed by 0.01 e in the median, and by about 0.3 e at most, in perchlorates, where our DFT code's match a calculation with all the electrons."}, "notes": ["A Bader charge is not an oxidation state: in a salt it's usually smaller, and in an alloy it also counts how the atoms share the space.", "Our own script averages the atoms' charges, and gives any maximum of the density on a bond between two like atoms of a non-metal or metalloid to those atoms.", "Electrons between the atoms, as in an electride, count as an atom's unless the density has a maximum there.", "The remaining notes are on the crystal's structure and ground state.", "r²SCAN can give a metal moments that are too large, or that the real one lacks, and can choose the wrong order."], "structure": {"cell": {"a": 11.257, "b": 4.09, "c": 7.233, "beta": 126.89}, "sites": [["La", "4i", 0.4393, 0, 0.6982], ["Mn", "4i", 0.1923, 0, 0.081], ["Si", "4i", 0.171, 0, 0.724], ["C", "2a", 0, 0, 0]], "relaxed_in": "r²SCAN", "starting_structure": "a calculated one, made by putting other elements into a structure from the Materials Project or the Crystallography Open Database and relaxing it with the learned potential PET-OMat"}, "values": {"mean_charges_e": {"La": 1.52, "Mn": 0.41, "Si": -1.16, "C": -1.53}, "mean_basin_volumes_Å3": {"La": 21.8, "Mn": 13.5, "Si": 23.9, "C": 14.7}}, "ground_state": {"method": "r²SCAN", "program": "our DFT code", "energy_above_hull_meV_per_atom": 30, "magnetic_order": "antiferromagnetic"}, "run_times": {"this_property": ["Our DFT code, r²SCAN single point with Bader charges (14 atoms, 320 k-points, spin-polarised): 33 s on 16 vCPUs (AMD EPYC)."]}}